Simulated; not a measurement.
{"formula": "Pd3AgGa2", "space_group": "P4/mmm", "property": "Bader charges", "method": {"name": "r²SCAN, with Bader's analysis of the density", "program": "our DFT code", "known_error": "In our tests on over 100 crystals, our DFT code's and VASP's mean charges of an element differed by 0.01 e in the median, and by about 0.3 e at most, in perchlorates, where our DFT code's match a calculation with all the electrons."}, "notes": ["Sites are numbered by element in the order of the structure's list, and are given only where an element's atoms differ by 0.05 e or more.", "A Bader charge is not an oxidation state: in a salt it's usually smaller, and in an alloy it also counts how the atoms share the space.", "Our own script averages the atoms' charges, and gives any maximum of the density on a bond between two like atoms of a non-metal or metalloid to those atoms.", "Electrons between the atoms, as in an electride, count as an atom's unless the density has a maximum there."], "structure": {"cell": {"a": 3.013, "c": 9.909}, "sites": [["Pd", "1a", 0, 0, 0], ["Pd", "2g", 0, 0, 0.3057], ["Ag", "1d", 0.5, 0.5, 0.5], ["Ga", "2h", 0.5, 0.5, 0.1623]], "relaxed_in": "r²SCAN", "starting_structure": "a calculated one from the Alexandria database"}, "values": {"mean_charges_e": {"Pd": -0.45, "Ag": 0.07, "Ga": 0.64}, "charges_of_unlike_sites_e": {"Pd1": -0.56, "Pd2": -0.4}, "mean_basin_volumes_Å3": {"Pd": 16.7, "Ag": 16.7, "Ga": 11.6}}, "ground_state": {"method": "r²SCAN", "program": "our DFT code", "energy_above_hull_meV_per_atom": 49, "magnetic_order": "none"}, "run_times": {"this_property": ["Our DFT code, r²SCAN single point with Bader charges (6 atoms, 972 k-points): 18 s on 4 vCPUs (AMD EPYC)."]}}